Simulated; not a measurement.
{"formula": "MgZrIrIn", "space_group": "F-43m", "property": "refractive index and optical absorption", "method": {"name": "r²SCAN by independent particles, moved to HSE06's gap, without excitons, local fields, phonons or spin–orbit coupling", "program": "dft", "known_error": "In our tests on 54 crystals with direct gaps over 1.2 eV, it missed the refractive index measured below the gap by 3% on average, while Abbe numbers were about a quarter too high, and absorption near the edge was often only half the measured."}, "notes": ["If p, d or f levels of Ir form a band edge, spin–orbit coupling mixes them, which can brighten a weak or forbidden transition, though not one that parity forbids.", "The onsets share the error of HSE06's gap. In our tests on nine compounds of Pd, Pt or Ir without moments, none an oxide, fluoride or chloride, HSE06 missed the measured gap by 0.3 eV on average, either way.", "The remaining notes are on the crystal's structure and ground state.", "In an intermetallic compound, boride, carbide or silicide of a transition metal, the gap in r²SCAN can be too wide as well as too narrow."], "caution": "Some of these results are doubtful; see the notes after them.", "structure": {"cell": {"a": 6.596}, "sites": [["Mg", "4a", 0, 0, 0], ["Zr", "4c", 0.25, 0.25, 0.25], ["Ir", "4b", 0.5, 0.5, 0.5], ["In", "4d", 0.75, 0.75, 0.75]], "relaxed_in": "r²SCAN", "starting_structure": "a calculated one from the Open Quantum Materials Database"}, "values": {"refractive_index_at_long_wavelengths": 4.18, "electronic_permittivity": 17.4, "refractive_index_at_589_nm": 6.68, "abbe_number": null, "onset_of_direct_absorption_at_1_per_μm_eV": 1.89, "onset_above_band_gap_eV": 0.78, "onset_of_direct_absorption_at_10_per_μm_eV": 2.11, "direct_absorption_at_589_nm_per_μm": 7.5, "efficiency_of_an_ideal_solar_cell_0.5_μm_thick_by_direct_absorption_percent": 12.6}, "ground_state": {"method": "r²SCAN", "program": "dft", "energy_above_hull_meV_per_atom": 28, "magnetic_order": "none"}, "notes_on_the_results": {"notes": ["Every transition is moved up by 0.29 eV, which makes the least direct gap 1.82 eV, as in HSE06. The band gap in HSE06 is 1.11 eV, and without phonons nothing is absorbed between the two.", "The transition across r²SCAN's least direct gap, at L, is weak: its Kane energy 2|p|²/m is 0.58 eV, as a mean over polarisations. That is summed over the 2 transitions within about 0.03 eV of the lowest. The first transition at that point whose mean Kane energy is 1 eV or more lies 0.70 eV higher.", "Up to 9 eV, the mean ε₂, smoothed by 0.1 eV, has peaks of 37 at 3.0 eV, 21 at 4.7 eV, 12 at 5.8 eV and 5.5 at 8.8 eV.", "Light of 589 nm lies above the direct gap, so the index there is the real part of a complex one, which we haven't tested and which can change fast with the wavelength. The index rises by 0.5155 from 656 to 486 nm, for an Abbe number of 11.2, which doesn't count, since the crystal absorbs at or near those wavelengths.", "Sunlight (AM1.5G) offers 44.1 mA/cm² above the band gap of 1.11 eV, of which a film 500 nm thick on a mirror, with no reflection at its front, absorbs 17.3 by direct transitions. With only the radiative loss of a perfect absorber with that gap, a film's efficiency would be 12.6%. With so indirect a gap a real film also absorbs with a phonon's help, as silicon does, and could be far more efficient.", "Spin–orbit coupling, which is left out, narrows the least direct gap by 0.05 eV, and may move the onsets by as much."]}, "run_times": {"this_property": ["HSE06 single point with band energies (4 atoms, 6×6×6 k-mesh, bands at 2 k-points): 9 s on 16 vCPUs (AMD EPYC).", "r²SCAN single point with independent-particle optics (4 atoms, 432 k-points, 52 bands, k·p interpolation between the k-points): 18 s on 4 vCPUs (AMD EPYC).", "r²SCAN single point with independent-particle optics (4 atoms, 432 k-points, 1 k-point for the optics, 17 empty bands): 7 s on 4 vCPUs (AMD EPYC).", "Together these used 4.1 vCPU-minutes."]}}